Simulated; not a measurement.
{"formula": "Sr16Ti8O31", "space_group": "P-1", "property": "relaxed structure and formation energy", "method": {"name": "r²SCAN+U (U = 1.4 eV on Ti)", "program": "dft", "known_error": "On oxides and halides with a U in our tests, it missed measured formation enthalpies by 0.03 eV per atom and volumes by 1% on average. Its competing phases and elements may have used any of our builds. Put on one zero, their energies agreed within 0.13 meV per atom in nine of ten, but about one magnetic run in fifty ended in another state."}, "notes": ["A learned potential took the relaxation's first steps, and DFT finished it. No distortion of lower symmetry was looked for, except any that an order of spins or orbitals brings, so the crystal may be unstable against one.", "The hull is built from a list of measured and predicted phases of these elements, in the same method. Most of those were relaxed by a learned potential and then loosely by DFT, which in a few left the potential's cell as it was.", "The energies of the metals with a U, and of O₂, F₂ and Cl₂, each have a shift that is fitted to measured formation enthalpies.", "A label such as Sr1 counts that element's sites, in the structure's order.", "The formation energy is relative to fcc Sr (ferromagnetic in r²SCAN, unlike the real metal; the moments lower that metal by about 8 meV per Sr atom), Ti's fitted energy and O₂'s fitted energy.", "Our list of phases has no other structure of this formula, so none was compared.", "r²SCAN+U can choose the wrong magnetic order, or give one to a crystal that really has none."], "caution": "Some of these results are doubtful; see the notes after them.", "structure": {"cell": {"a": 6.868, "b": 11.022, "c": 11.745, "alpha": 117.83, "beta": 102.06, "gamma": 89.93}, "sites": [["Sr", "2i", 0.0928, 0.0271, 0.8033], ["Sr", "2i", 0.0938, 0.5286, 0.8027], ["Sr", "2i", 0.1484, 0.3457, 0.4452], ["Sr", "2i", 0.1595, 0.8519, 0.4483], ["Sr", "2i", 0.3405, 0.3992, 0.0497], ["Sr", "2i", 0.3415, 0.9006, 0.052], ["Sr", "2i", 0.4053, 0.2202, 0.6957], ["Sr", "2i", 0.407, 0.7287, 0.7013], ["Ti", "2i", 0.1233, 0.6873, 0.1229], ["Ti", "2i", 0.1262, 0.1861, 0.125], ["Ti", "2i", 0.3736, 0.5642, 0.3716], ["Ti", "2i", 0.3735, 0.0618, 0.3737], ["O", "1a", 0, 0, 0], ["O", "1c", 0, 0.5, 0], ["O", "1f", 0.5, 0, 0.5], ["O", "2i", 0.0031, 0.2524, 0.002], ["O", "2i", 0.1123, 0.2753, 0.7948], ["O", "2i", 0.1122, 0.773, 0.797], ["O", "2i", 0.1361, 0.1018, 0.4552], ["O", "2i", 0.1551, 0.5971, 0.4629], ["O", "2i", 0.248, 0.1213, 0.2478], ["O", "2i", 0.2498, 0.8743, 0.2503], ["O", "2i", 0.2538, 0.6233, 0.251], ["O", "2i", 0.2579, 0.3744, 0.2574], ["O", "2i", 0.3629, 0.1482, 0.0451], ["O", "2i", 0.3627, 0.6465, 0.0448], ["O", "2i", 0.3786, 0.4815, 0.6916], ["O", "2i", 0.3862, 0.9779, 0.7033], ["O", "2i", 0.4942, 0.2541, 0.4964]], "relaxed_in": "r²SCAN+U (U = 1.4 eV on Ti)", "before_relaxation": {"source": "a guess, made by putting other elements into another crystal's structure, and relaxing or resizing it with learned potentials", "space_group": "P-1", "cell": {"a": 6.883, "b": 11.047, "c": 11.777, "alpha": 117.91, "beta": 102.02, "gamma": 90.01}, "sites": [["Sr", "2i", 0.0923, 0.0266, 0.804], ["Sr", "2i", 0.0987, 0.5307, 0.8064], ["Sr", "2i", 0.1442, 0.3433, 0.4441], ["Sr", "2i", 0.16, 0.8545, 0.4475], ["Sr", "2i", 0.3364, 0.3968, 0.0466], ["Sr", "2i", 0.3407, 0.9019, 0.0523], ["Sr", "2i", 0.4054, 0.2159, 0.6951], ["Sr", "2i", 0.4093, 0.7315, 0.7034], ["Ti", "2i", 0.1219, 0.6889, 0.1209], ["Ti", "2i", 0.1264, 0.186, 0.1263], ["Ti", "2i", 0.3683, 0.5669, 0.366], ["Ti", "2i", 0.3737, 0.0628, 0.3744], ["O", "1a", 0, 0, 0], ["O", "1c", 0, 0.5, 0], ["O", "1f", 0.5, 0, 0.5], ["O", "2i", 0.0025, 0.2526, 0.0024], ["O", "2i", 0.1135, 0.2756, 0.7963], ["O", "2i", 0.1129, 0.7734, 0.7975], ["O", "2i", 0.1366, 0.1012, 0.456], ["O", "2i", 0.1676, 0.5936, 0.4677], ["O", "2i", 0.2473, 0.1222, 0.2489], ["O", "2i", 0.2498, 0.8737, 0.25], ["O", "2i", 0.2522, 0.6235, 0.2497], ["O", "2i", 0.2584, 0.3753, 0.2593], ["O", "2i", 0.3613, 0.1483, 0.0453], ["O", "2i", 0.3608, 0.6459, 0.0428], ["O", "2i", 0.3783, 0.4836, 0.6836], ["O", "2i", 0.3873, 0.9778, 0.7028], ["O", "2i", 0.4936, 0.2555, 0.497]]}}, "values": {"formation_energy_eV_per_atom": -3.318, "energy_above_hull_meV_per_atom": 10, "band_gap_eV": 0.0, "states_at_fermi_level_per_eV_per_atom": 0.016, "unenhanced_sommerfeld_coefficient_mJ_per_K2_per_mol_of_atoms": 0.04, "density_g_per_cm3": 4.96, "volume_Å3_per_atom": 13.89, "magnetic_order": "ferromagnetic", "kind_of_order_is_decided_in_this_method": false, "net_moment_μB_per_formula_unit": 2.0, "dimensions_of_bonding": 3, "is_polar": false, "nearest_neighbours_Å": {"Ti–O": 1.86, "Sr–O": 2.46}, "neighbours": {"Sr1, Sr2, Sr4, Sr5, Sr6 and Sr7": "9 O at 2.46 to 2.92 Å", "Sr3 and Sr8": "8 O at 2.46 to 2.75 Å", "Ti1, Ti2 and Ti4": "6 O at 1.93 to 2.01 Å [TiO₆ octahedron]", "Ti3": "5 O at 1.86 to 1.97 Å [TiO₅ square pyramid]", "O1, O2, O3, O4, O9, O10, O11, O12 and O17": "2 Ti at 1.86 to 2.00 Å (174 to 180° apart) and 4 Sr at 2.62 to 2.75 Å", "O5, O6, O7, O8, O13, O14, O15 and O16": "1 Ti at 1.96 to 2.01 Å and 5 Sr at 2.46 to 2.92 Å"}, "shortest_distances_of_other_pairs_Å": {"Sr–Ti": 3.27, "Sr–Sr": 3.64, "Ti–Ti": 3.86}, "lowest_mixture_of_other_formulas": [{"formula": "Sr2TiO4", "space_group": "I4/mmm", "share_of_atoms": 0.955, "formation_energy_eV_per_atom": -3.37, "structure_is_from": "the Materials Project"}, {"formula": "SrO", "space_group": "Fm-3m", "share_of_atoms": 0.036, "formation_energy_eV_per_atom": -3.05, "structure_is_from": "the Materials Project"}, {"formula": "Ti", "share_of_atoms": 0.009}], "energy_above_that_mixture_meV_per_atom": 10}, "notes_on_the_results": {"notes": ["The states at the Fermi level are averaged over about 0.1 eV. The mesh of k-points doesn't resolve so few, so they and the Sommerfeld coefficient are only rough.", "Through its 8 to 9 O, each Sr shares faces with 4 to 5 Sr and 2 to 4 Ti, edges with 4 to 5 Sr and 0 to 2 Ti, and corners with 7 to 8 Sr and 1 Ti. Through their 6 O, Ti1, Ti2 and Ti4 each share faces with 8 Sr, and corners with 2 Sr and 4 Ti (Ti–O–Ti 174 to 180°). Through its 5 O, Ti3 shares faces with 4 Sr, edges with 4 Sr, and corners with 2 Sr and 3 Ti (Ti–O–Ti 174 to 179°).", "The relaxed crystal is itself among the listed phases, one built by analogy with a form of Sr₁₆V₈O₃₁.", "The lowest calculated mixture of competing phases rests on the fitted energy of Ti, with which that metal's compounds are usually off by 0.1 eV for each of its atoms, and seldom by over 0.3. Alloys and other metal-rich compounds of Ti are left out in r²SCAN+U, and one of them might lower the mixture.", "The magnetic order is undecided, since the lowest states are too close to rank with confidence.", "Occupations of the d shells' natural orbitals, out of 1 for each spin, with U = 1.4 eV on Ti: Ti1, majority 0.35, 0.30, 0.27, 0.17 × 2 and minority 0.29, 0.27, 0.17 × 2, 0.15; Ti2, majority 0.30 × 2, 0.27, 0.18, 0.17 and minority 0.29, 0.27, 0.17 × 2, 0.15; Ti3, majority 0.43, 0.29, 0.24, 0.19, 0.18 and minority 0.29, 0.23, 0.18, 0.17, 0.16; Ti4, majority 0.30 × 2, 0.28, 0.18, 0.17 and minority 0.29, 0.28, 0.17 × 2, 0.16.", "The electrons with a U may settle in several states, and this is the lowest that a search found in this cell.", "Any gap is under 0.05 eV, as the valence and conduction bands touch or nearly do. They are at most 0.02 eV apart.", "The crystal comes out as a metal with its U, which suits insulators: a U favours moments, and an order of charges or orbitals that would open a gap can be missed."]}, "run_times": {"relaxation_and_ground_state": ["The learned potential PET-MAD, first guess at the structure, which DFT may not use (55 atoms): 17 s on 4 vCPUs (Intel Xeon).", "r²SCAN+U single point, 20 runs: from 18 s (55 atoms, 24 k-points, light settings) to 2.1 min (55 atoms, 140 k-points) on 16 vCPUs (AMD EPYC), summing to 17 min.", "r²SCAN+U search for the lowest filling of the orbitals, 2 runs (55 atoms, 8 k-points, spin-polarised, light settings): 42 s to 3.5 min each on 16 vCPUs (AMD EPYC).", "r²SCAN+U relaxation, 3 runs (55 atoms): from 75 s (60 k-points, 2 steps) to 3.8 min (60 k-points, spin-polarised, 7 steps) on 16 vCPUs (AMD EPYC), summing to 7.2 min.", "r²SCAN+U single point, 6 runs (55 atoms, 24 k-points, spin-polarised, light settings): 1.7 to 6.9 min each on 16 vCPUs (AMD EPYC), summing to 28 min.", "r²SCAN+U single point with band energies, 6 runs (55 atoms, 60 k-points, spin-polarised): from 83 s (bands at 7 k-points) to 3.3 min (bands at 140 k-points) on 16 vCPUs (AMD EPYC), summing to 13 min.", "Together these used 19 vCPU-hours."]}}